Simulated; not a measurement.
{"formula": "FeClF", "space_group": "P4_2/mmc", "property": "relaxed structure and formation energy", "method": {"name": "r²SCAN+U (U = 2.5 eV on Fe)", "program": "dft", "known_error": "On oxides and halides with a U in our tests, it missed measured formation enthalpies by 0.03 eV per atom and volumes by 1% on average. Its competing phases and elements may have used any of our builds. Put on one zero, their energies agreed within 0.13 meV per atom in nine of ten, but about one magnetic run in fifty ended in another state."}, "notes": ["A learned potential took the relaxation's first steps, and DFT finished it. No distortion of lower symmetry was looked for, except any that an order of spins or orbitals brings, so the crystal may be unstable against one.", "The hull is built from a list of measured and predicted phases of these elements, in the same method. Most of those were relaxed by a learned potential and then loosely by DFT, which in a few left the potential's cell as it was.", "The energies of the metals with a U, and of O₂, F₂ and Cl₂, each have a shift that is fitted to measured formation enthalpies.", "In our tests on fluorides of Cr and Co, the method favoured the metal's higher valence by about 0.2 eV per metal atom, which bears on the energy above the hull.", "The formation energy is relative to Fe's fitted energy, Cl₂'s fitted energy and F₂'s fitted energy.", "Our list of phases has no other structure of this formula, so none was compared.", "Its gap is called direct or indirect in the zone of the magnetic cell, which is 4 times as large as the crystal's primitive cell and folds its bands.", "In our tests on five chlorides and bromides, the gap in r²SCAN with a U was up to 1.5 eV too narrow. We have tested no fluoride, whose gap may be several eV too narrow.", "r²SCAN+U can choose the wrong magnetic order, or give one to a crystal that really has none."], "caution": "Some of these results are doubtful; see the notes after them.", "structure": {"cell": {"a": 3.857, "c": 6.851}, "sites": [["Fe", "2c", 0, 0.5, 0], ["Cl", "2e", 0, 0, 0.25], ["F", "2b", 0.5, 0.5, 0]], "relaxed_in": "r²SCAN+U (U = 2.5 eV on Fe)", "before_relaxation": {"source": "a guess, made by putting other elements into another crystal's structure, and relaxing or resizing it with learned potentials", "space_group": "P4_2/mmc", "cell": {"a": 3.826, "c": 6.887}, "sites": [["Fe", "2c", 0, 0.5, 0], ["Cl", "2e", 0, 0, 0.25], ["F", "2b", 0.5, 0.5, 0]]}}, "values": {"formation_energy_eV_per_atom": -1.887, "energy_above_hull_meV_per_atom": 0, "band_gap_eV": 3.7, "gap_is_direct": false, "least_direct_gap_eV": 3.74, "density_g_per_cm3": 3.59, "volume_Å3_per_atom": 16.99, "magnetic_order": "antiferromagnetic", "kind_of_order_is_decided_in_this_method": true, "net_moment_μB_per_formula_unit": 0.0, "dimensions_of_bonding": 3, "is_polar": false, "nearest_neighbours_Å": {"Fe–F": 1.93, "Fe–Cl": 2.58}, "neighbours": {"Fe": "2 F at 1.93 Å (180° apart) and 4 Cl at 2.58 Å [FeF₂Cl₄ octahedron, angles 83 to 97°]", "Cl": "4 Fe at 2.58 Å", "F": "2 Fe at 1.93 Å (180° apart)"}, "shortest_distances_of_other_pairs_Å": {"Fe–Fe": 3.86}, "lowest_mixture_of_other_formulas": [{"formula": "FeCl2", "space_group": "C2/m", "share_of_atoms": 0.5, "formation_energy_eV_per_atom": -1.209, "structure_is_from": "the Materials Project"}, {"formula": "FeF2", "space_group": "P4_2/mnm", "share_of_atoms": 0.5, "formation_energy_eV_per_atom": -2.537, "structure_is_from": "the Materials Project"}], "energy_above_that_mixture_meV_per_atom": -14}, "notes_on_the_results": {"notes": ["Through its 4 Cl and 2 F, Fe shares edges with 2 Fe, and corners with 10 Fe (Fe–F/Cl–Fe 116 to 180°).", "The relaxed crystal is itself among the listed phases, one built by analogy with a form of AgClF.", "Occupations of the d shells' natural orbitals, out of 1 for each spin, with U = 2.5 eV on Fe: Fe, majority 1.00 × 4, 0.98 and minority 0.99, 0.12, 0.06, 0.04, 0.03.", "The electrons with a U may settle in several states, and this is the lowest that a search found in this cell."]}, "run_times": {"relaxation_and_ground_state": ["The learned potential PET-OMat, first guess at the structure, which DFT may not use (6 atoms): 7 s on 4 vCPUs (Intel Xeon).", "r²SCAN+U single point, 17 runs: from 3 s (6 atoms, 100 k-points, light settings) to 17 s (24 atoms, 32 k-points, spin-polarised, light settings) on 4 vCPUs, summing to 2.7 min.", "r²SCAN+U single point, 2 runs (spin-polarised): 12 s (12 atoms, 250 k-points) and 19 s (24 atoms, 5×5×5 k-mesh) on 16 vCPUs (Intel Xeon).", "r²SCAN+U search for the lowest filling of the orbitals, 2 runs (spin-polarised, light settings): 9 s (6 atoms, 32 k-points) and 9 s (24 atoms, 2×2×2 k-mesh) on 4 vCPUs (AMD EPYC).", "r²SCAN+U relaxation (6 atoms, 100 k-points, spin-polarised, 5 steps): 8 s on 4 vCPUs (AMD EPYC).", "r²SCAN+U relaxation, 2 runs (spin-polarised): 11 s (24 atoms, 5×5×5 k-mesh, 5 steps) and 12 s (12 atoms, 250 k-points, 4 steps) on 16 vCPUs (AMD EPYC).", "r²SCAN+U single point with band energies, 2 runs (24 atoms, 5×5×5 k-mesh, spin-polarised): 13 s (bands at 42 k-points) and 23 s (bands at 30 k-points) on 16 vCPUs.", "Together these used 37 vCPU-minutes."]}}